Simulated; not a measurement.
{"formula": "SrCa2FeH8", "space_group": "P-3m1", "property": "electric field gradients and quadrupole couplings", "method": {"name": "r²SCAN", "program": "dft", "known_error": "In our tests on 74 crystals, 83 quadrupole couplings of various elements lay typically 10% from the measured ones, and within 25% four times in five, though small ones can be far off."}, "notes": ["The gradients are for atoms at rest. Vzz is the tensor's principal value of largest size. A coupling is the size of eQVzz/h, for the isotope's tabulated quadrupole moment Q (Stone, IAEA, INDC(NDS)-0833, 2021). A site's number counts its element's sites in the structure's order.", "Our tests had no ²H.", "The remaining notes are on the crystal's structure and ground state.", "The gap in r²SCAN is typically 20 to 30% too narrow, by our tests."], "structure": {"cell": {"a": 4.827, "c": 6.814}, "sites": [["Sr", "1a", 0, 0, 0], ["Ca", "2d", "1/3", "2/3", 0.3641], ["Fe", "1b", 0, 0, 0.5], ["H", "2d", "1/3", "2/3", 0.0413], ["H", "6i", 0.1536, 0.8464, 0.639]], "relaxed_in": "r²SCAN", "starting_structure": "a calculated one from the Alexandria database"}, "values": {"sites": {"Sr": {"Vzz_1e21_V_per_m2": -1.76, "asymmetry": 0.0, "isotope": "87Sr", "quadrupole_coupling_size_MHz": 13.0, "highest_NQR_line_MHz": 2.16}, "Ca": {"Vzz_1e21_V_per_m2": -0.12, "asymmetry": 0.0, "Vzz_axis": "along c (towards a neighbouring H)", "isotope": "43Ca", "quadrupole_coupling_size_MHz": 0.118, "highest_NQR_line_MHz": 0.025}, "Fe": {"Vzz_1e21_V_per_m2": 1.97, "asymmetry": 0.0}, "H1": {"Vzz_1e21_V_per_m2": 0.162, "asymmetry": 0.0, "isotope": "2H", "quadrupole_coupling_size_MHz": 0.011, "highest_NQR_line_MHz": 0.008}, "H2": {"Vzz_1e21_V_per_m2": 0.79, "asymmetry": 0.13, "isotope": "2H", "quadrupole_coupling_size_MHz": 0.054, "highest_NQR_line_MHz": 0.043}}}, "ground_state": {"method": "r²SCAN", "program": "dft", "energy_above_hull_meV_per_atom": 62, "magnetic_order": "none"}, "run_times": {"this_property": ["r²SCAN single point with electric field gradients (12 atoms, 288 k-points): 7 s on 4 vCPUs (Intel Xeon)."]}}